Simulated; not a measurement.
{"material": "amorphous Al₅₅La₃₂Si₁₃ oxide", "family": "amorphous high-κ oxides", "design": {"base": "Al", "second": "Si", "second_percent": 13, "third": "La", "third_percent": 32, "fourth": null, "fourth_percent": 0, "nitrogen": 0}, "nominal_atomic_percent": {"Al": 21.44, "La": 12.48, "O": 61.01, "Si": 5.07}, "method": "One cell of this glass, which learned potentials quenched from the melt and DFT then relaxed. One cell's values scatter about the glass's. Springs kept the hot anions from pairing. So fast a quench leaves more disorder than a real glass has, and the composition may really crystallise or unmix. VASP then calculated the cells in r²SCAN+rVV10 at one k-point, without spin. A cell counts as relaxed if no force is over 0.15 eV/Å. A learned potential proposes how the ions follow a strain or a field, and directions in which it slides are pinned. That can leave one cell's modulus a fifth too high. The moduli are Voigt's averages, an upper bound. Neighbours are counted within 1.32 times the cation's usual distance to its three nearest anions, and their means are over the cations. The mean bond length averages each kind of bond's median. The formation energy is from the elements' crystals and molecules, whose runs had their own cutoff and k-meshes, with no correction. The electrons' responses are plain r²SCAN's. The spectrum is of independent electrons on a finer mesh, with the empty bands raised by HSE06's shift. Tauc's line is fitted where α is 30,000 to 200,000 per cm, and no gap is given where it ends well below the cells' lowest transitions. The index is at 633 nm, from ε∞ in a finite field, with that spectrum's dispersion.", "check_against_measurements": {"summary": "Against measurements on dense films and bulk glasses of oxides and oxynitrides, this method's mean error, and its root-mean-square error in a change, were: density 1% low and 5% (45 cases); Young's modulus 18% low and 21% (29 cases); index 1% high and 3% (34 cases); dielectric constant κ 3% low and 37% (76 cases); Tauc gap 13% low and 23% (31 cases, and 1 with no value). Over amorphous materials of all sorts, they were 1% high and 2% for 50 bond lengths, and 1% high and 13% for 53 coordination numbers. No formation energy or thermal conductivity was compared.", "properties": {"density": {"bar": "met", "least_change_taken_as_resolved": "12%"}, "Young's modulus": {"bar": "missed, with an error in a change of 21% (23% among films), against a bar of 11% and 64% for predicting no change", "least_change_taken_as_resolved": "26%"}, "refractive index": {"bar": "missed, with an error in a change of 4.1% among films, against a bar of 3.5% and 19% for predicting no change", "least_change_taken_as_resolved": "7%"}, "dielectric constant κ": {"bar": "missed, with an error in a change of 37% (45% among films), against a bar of 15% and 90% for predicting no change", "least_change_taken_as_resolved": "57%"}, "Tauc gap": {"bar": "missed, with an error in a change of 23%, against a bar of 9% and 39% for predicting no change", "least_change_taken_as_resolved": "26%"}, "mean bond length": {"bar": "missed, with an error in a change of 2.7% among films, against a bar of 2% and 22% for predicting no change", "least_change_taken_as_resolved": "4%"}, "mean coordination number": {"bar": "missed, with an error in a change of 13% (15% among films), against a bar of 10% and 69% for predicting no change", "least_change_taken_as_resolved": "17%"}}}, "known_limit": "In the comparison with measurements, five of nine films with much La or Zr had a calculated κ of 1.6 to 1.8 times the measured one, though two of LaLuO₃ had a third too little. So a rise in κ that comes from adding either may not be real.", "atoms_in_the_cell": {"Al": 22, "La": 12, "O": 61, "Si": 5}, "density_g_per_cm3": 4.322, "youngs_modulus_gpa": 97.722, "mean_coordination": 5.231, "mean_bond_length_angstrom": 2.09, "formation_energy_ev_per_atom": -3.388, "bulk_modulus_gpa": 88.922, "shear_modulus_gpa": 37.105, "failures": [], "structure_from_the_learned_potential": {"cubic_cell_side_angstrom": 10.909, "positions_angstrom": {"Al": [[7.221, 2.87, 1.186], [4.743, 6.625, 2.581], [10.655, 7.491, 2.507], [2.605, 7.791, 3.778], [6.042, 10.682, 6.066], [4.339, 10.042, 2.603], [1.877, 6.942, 10.683], [8.546, 4.209, 6.259], [6.22, 8.854, 0.611], [3.998, 6.647, 9.135], [9.959, 9.427, 6.721], [0.658, 10.245, 4.305], [5.941, 5.643, 0.434], [3.137, 3.921, 0.089], [1.76, 9.582, 1.468], [9.892, 6.82, 10.584], [5.825, 3.049, 5.421], [9.415, 1.568, 7.315], [8.297, 6.852, 7.962], [10.363, 7.037, 5.441], [4.587, 3.44, 2.536], [1.722, 5.274, 3.704]], "La": [[7.44, 8.317, 3.407], [5.042, 5.942, 5.831], [8.376, 1.043, 4.215], [9.045, 4.784, 3.256], [2.57, 8.816, 7.194], [0.763, 0.213, 9.361], [10.66, 4.045, 9.228], [4.72, 0.801, 10.789], [0.718, 2.119, 1.643], [0.824, 2.648, 5.449], [6.691, 3.966, 8.895], [3.183, 2.744, 8.057]], "O": [[10.068, 8.6, 10.483], [9.837, 6.341, 1.403], [1.255, 4.243, 7.479], [8.531, 2.662, 2.339], [6.376, 10.201, 7.676], [3.353, 10.266, 1.152], [0.014, 0.879, 3.717], [10.0, 2.231, 10.736], [6.984, 9.952, 4.779], [9.335, 7.095, 3.861], [2.76, 7.912, 9.513], [1.834, 10.797, 5.509], [5.697, 2.293, 1.797], [7.338, 3.921, 4.972], [9.434, 2.547, 5.635], [7.387, 8.048, 8.798], [9.236, 7.771, 6.765], [2.262, 4.878, 5.336], [9.857, 5.211, 5.562], [5.615, 9.489, 10.031], [3.248, 7.588, 5.405], [3.026, 3.157, 1.712], [0.897, 6.83, 6.641], [9.971, 9.14, 2.234], [0.576, 4.017, 3.261], [4.895, 7.895, 7.965], [5.69, 7.261, 1.133], [7.324, 1.905, 10.557], [3.242, 5.847, 7.652], [10.704, 8.981, 5.156], [4.982, 4.989, 1.741], [3.189, 1.979, 5.808], [1.692, 3.143, 10.306], [5.25, 3.707, 6.995], [7.46, 5.546, 7.1], [4.291, 10.425, 6.1], [0.501, 6.108, 10.078], [3.095, 0.666, 9.046], [3.125, 5.663, 10.621], [7.891, 8.528, 0.923], [3.843, 0.411, 3.693], [0.265, 1.858, 7.683], [1.358, 7.858, 1.204], [8.876, 10.892, 0.529], [9.058, 0.689, 8.884], [5.924, 10.077, 1.838], [8.683, 3.225, 7.836], [8.957, 5.955, 9.351], [6.01, 6.561, 3.85], [0.87, 6.857, 3.818], [4.159, 8.35, 3.008], [0.821, 10.883, 0.802], [7.266, 4.494, 0.47], [3.093, 6.129, 3.052], [4.739, 3.712, 4.232], [1.735, 9.34, 3.244], [6.397, 1.434, 5.641], [5.528, 5.866, 9.656], [4.472, 3.152, 10.028], [9.218, 0.068, 6.345], [0.396, 9.56, 7.833]], "Si": [[9.285, 9.346, 0.761], [3.337, 0.483, 5.221], [1.866, 5.569, 6.776], [6.076, 8.905, 8.547], [8.787, 1.204, 10.367]]}}, "structure_relaxed_by_dft": {"cubic_cell_side_angstrom": 10.906, "positions_angstrom": {"Al": [[7.215, 2.86, 1.195], [4.724, 6.623, 2.582], [10.645, 7.493, 2.519], [2.601, 7.792, 3.783], [6.061, 10.678, 6.054], [4.349, 10.038, 2.612], [1.886, 6.932, 10.694], [8.536, 4.221, 6.26], [6.208, 8.852, 0.606], [4.006, 6.646, 9.13], [9.962, 9.424, 6.724], [0.664, 10.241, 4.316], [5.929, 5.641, 0.45], [3.13, 3.907, 0.089], [1.756, 9.576, 1.47], [9.888, 6.8, 10.593], [5.828, 3.043, 5.413], [9.403, 1.57, 7.297], [8.304, 6.859, 7.972], [10.368, 7.034, 5.445], [4.572, 3.432, 2.544], [1.712, 5.278, 3.689]], "La": [[7.424, 8.298, 3.38], [5.09, 5.939, 5.848], [8.399, 1.023, 4.196], [9.028, 4.785, 3.267], [2.581, 8.817, 7.199], [0.761, 0.247, 9.35], [10.671, 4.046, 9.199], [4.692, 0.798, 10.797], [0.67, 2.13, 1.632], [0.807, 2.667, 5.442], [6.703, 3.985, 8.916], [3.197, 2.754, 8.052]], "O": [[10.066, 8.578, 10.475], [9.823, 6.338, 1.419], [1.283, 4.241, 7.471], [8.544, 2.653, 2.337], [6.387, 10.216, 7.673], [3.356, 10.25, 1.161], [0.026, 0.883, 3.724], [9.982, 2.239, 10.704], [6.999, 9.924, 4.777], [9.326, 7.099, 3.877], [2.768, 7.903, 9.52], [1.848, 10.776, 5.51], [5.694, 2.287, 1.812], [7.318, 3.956, 4.979], [9.409, 2.558, 5.618], [7.4, 8.06, 8.805], [9.247, 7.769, 6.779], [2.254, 4.881, 5.316], [9.862, 5.21, 5.573], [5.606, 9.496, 10.027], [3.249, 7.582, 5.41], [3.015, 3.134, 1.708], [0.9, 6.831, 6.65], [9.951, 9.139, 2.232], [0.563, 4.017, 3.249], [4.909, 7.9, 7.964], [5.682, 7.261, 1.144], [7.311, 1.906, 10.555], [3.263, 5.847, 7.642], [10.711, 8.974, 5.162], [4.96, 4.984, 1.748], [3.176, 1.984, 5.805], [1.687, 3.126, 10.293], [5.279, 3.674, 7.01], [7.455, 5.563, 7.1], [4.309, 10.43, 6.099], [0.506, 6.083, 10.11], [3.089, 0.669, 9.046], [3.128, 5.647, 10.618], [7.88, 8.524, 0.9], [3.85, 0.416, 3.69], [0.248, 1.885, 7.674], [1.35, 7.852, 1.215], [8.88, 10.888, 0.51], [9.038, 0.684, 8.857], [5.929, 10.075, 1.837], [8.664, 3.224, 7.822], [8.957, 5.94, 9.348], [6.003, 6.555, 3.849], [0.859, 6.86, 3.832], [4.155, 8.348, 3.012], [0.825, 10.883, 0.8], [7.258, 4.494, 0.504], [3.07, 6.141, 3.027], [4.738, 3.721, 4.238], [1.726, 9.334, 3.244], [6.408, 1.426, 5.599], [5.533, 5.875, 9.662], [4.475, 3.146, 10.032], [9.231, 0.071, 6.325], [0.407, 9.574, 7.83]], "Si": [[9.278, 9.336, 0.747], [3.343, 0.484, 5.221], [1.886, 5.575, 6.761], [6.086, 8.915, 8.548], [8.771, 1.2, 10.343]]}}, "run_times": ["melt and quench on the learned potential PET-MAD-S 1.6 (with VASP's single points, to correct its pressure), 6 runs (100 atoms): 5,742 to 7,911 s each on 4 vCPUs (AMD EPYC).", "r²SCAN+rVV10 relaxation in VASP, 6 runs (100 atoms): 354 to 880 s each on 16 vCPUs (AMD EPYC, Intel Xeon).", "r²SCAN response to a field in VASP, 4 runs (100 atoms): 1,136 to 1,348 s each on 16 vCPUs (AMD EPYC, Intel Xeon).", "r²SCAN+rVV10 force constants in VASP, 4 runs (100 atoms): 361 to 987 s each on 16 vCPUs (AMD EPYC).", "r²SCAN+rVV10 elastic constants in VASP, 6 runs (100 atoms): 1,123 to 2,108 s each on 16 vCPUs (AMD EPYC, Intel Xeon).", "HSE06 levels in VASP, 4 runs (100 atoms): 117 to 218 s each on 16 vCPUs (AMD EPYC, Intel Xeon).", "r²SCAN optical spectrum in VASP, 4 runs (100 atoms): 718 to 845 s each on 16 vCPUs (AMD EPYC, Intel Xeon).", "r²SCAN response to a field in VASP (again, by damped steps, as the Born charges had missed their sum rule) (100 atoms): 1,618 s on 16 vCPUs (AMD EPYC)."]}